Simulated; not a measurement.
{"formula": "Ti4Zn2O", "space_group": "Fd-3m", "property": "electric field gradients and quadrupole couplings", "method": {"name": "r²SCAN", "program": "dft", "known_error": "In our tests on 74 crystals, 83 quadrupole couplings of various elements lay typically 10% from the measured ones, and within 25% four times in five, though small ones can be far off."}, "notes": ["The gradients are for atoms at rest. Vzz is the tensor's principal value of largest size. A coupling is the size of eQVzz/h, for the isotope's tabulated quadrupole moment Q (Stone, IAEA, INDC(NDS)-0833, 2021). A site's number counts its element's sites in the structure's order."], "caution": "Some of these results are doubtful; see the notes after them.", "structure": {"origin_choice": 2, "cell": {"a": 11.547}, "sites": [["Ti", "16c", 0, 0, 0], ["Ti", "48f", 0.4414, 0.125, 0.125], ["Zn", "32e", 0.214, 0.214, 0.214], ["O", "16d", 0.5, 0.5, 0.5]], "relaxed_in": "r²SCAN", "starting_structure": "a calculated one from the Alexandria database"}, "values": {"sites": {"Ti1": {"Vzz_1e21_V_per_m2": 2.96, "asymmetry": 0.0, "isotope": "49Ti", "quadrupole_coupling_size_MHz": 17.7, "highest_NQR_line_MHz": 3.79}, "Ti2": {"Vzz_1e21_V_per_m2": 2.63, "asymmetry": 0.17, "isotope": "49Ti", "quadrupole_coupling_size_MHz": 15.7, "highest_NQR_line_MHz": 3.36}, "Zn": {"Vzz_1e21_V_per_m2": 3.48, "asymmetry": 0.0, "Vzz_axis": "along ⟨111⟩", "isotope": "67Zn", "quadrupole_coupling_size_MHz": 10.3, "highest_NQR_line_MHz": 3.08}, "O": {"Vzz_1e21_V_per_m2": -0.13, "asymmetry": 0.0, "isotope": "17O", "quadrupole_coupling_size_MHz": 0.08, "highest_NQR_line_MHz": 0.024}}}, "ground_state": {"method": "r²SCAN", "program": "dft", "energy_above_hull_meV_per_atom": 37, "magnetic_order": "none"}, "notes_on_the_results": {"notes": ["Among the atoms of Zn, Vzz lies along 4 different directions.", "At Ti1, Ti2 and O, a coarser mesh of k-points may change the gradient by up to a quarter, or by 0.04 × 10²¹ V/m² where it is small."]}, "run_times": {"this_property": ["r²SCAN single point with electric field gradients (28 atoms, 7×7×7 k-mesh): 8 s on 16 vCPUs (AMD EPYC).", "r²SCAN single point with electric field gradients (28 atoms, 5×5×5 k-mesh): 23 s on 4 vCPUs (AMD EPYC).", "Together these used 3.7 vCPU-minutes."]}}